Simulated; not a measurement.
{"formula": "Ni4ZnSn", "space_group": "C2/m", "property": "relaxed structure and formation energy", "method": {"name": "r²SCAN", "program": "dft", "known_error": "On alloys and other crystals with few anions or none in our tests, it missed measured formation enthalpies by 0.05 eV per atom and volumes by 1.5% on average. Its competing phases and elements may have used any of our builds. Put on one zero, their energies agreed within 0.13 meV per atom in nine of ten, but about one magnetic run in fifty ended in another state."}, "notes": ["A learned potential took the relaxation's first steps, and DFT finished it. No distortion of lower symmetry was looked for, except any that an order of spins or orbitals brings, so the crystal may be unstable against one.", "The values with spin–orbit coupling rest on a further run, with no atom moved. All the others leave it out.", "The hull is built from a list of measured and predicted phases of these elements, in the same method. Most of those were relaxed by a learned potential and then loosely by DFT, which in a few left the potential's cell as it was.", "In our tests the cohesive energies of 22 transition metals missed by 0.4 eV per atom on average, and a compound carries its elements' errors in proportion.", "The states at the Fermi level are averaged over about 0.1 eV.", "A label such as Ni1 counts that element's sites, in the structure's order.", "The formation energy is relative to ferromagnetic fcc Ni, hcp Zn and grey Sn.", "Our list of phases has no other structure of this formula, so none was compared.", "r²SCAN puts grey tin, the reference for Sn, about 0.1 eV per atom too far below white tin, the metal (against the real difference in Mehl et al., arXiv:2010.07168). So a metal's formation energy can be about 0.1 eV too high for each Sn atom, as our fit to measured intermetallics also finds, with a wide scatter. That changes its energy above the hull only where elemental Sn is a competing phase."], "values": {"formation_energy_eV_per_atom": -0.07, "energy_above_hull_meV_per_atom": 104, "cohesive_energy_eV_per_atom": 3.96, "band_gap_eV": 0.0, "states_at_fermi_level_per_eV_per_atom": 0.62, "unenhanced_sommerfeld_coefficient_mJ_per_K2_per_mol_of_atoms": 1.45, "density_g_per_cm3": 9.39, "volume_Å3_per_atom": 12.34, "magnetic_order": "none", "formation_energy_with_spin_orbit_eV_per_atom": -0.07, "band_gap_with_spin_orbit_eV": 0.0, "states_at_fermi_level_with_spin_orbit_per_eV_per_atom": 0.62, "dimensions_of_bonding": 3, "is_polar": false, "nearest_neighbours_Å": {"Ni–Ni": 2.48, "Ni–Zn": 2.53, "Ni–Sn": 2.6}, "neighbours": {"Ni1": "7 Ni at 2.48 to 2.84 Å, 3 Zn (2 at 2.55 and 1 at 2.57 Å) and 2 Sn at 2.62 Å [cuboctahedron]", "Ni2": "2 Zn at 2.53 Å, 7 Ni at 2.55 to 2.84 Å and 3 Sn at 2.60 Å [cuboctahedron]", "Zn": "10 Ni (4 at 2.53, 4 at 2.55 and 2 at 2.57 Å) and 2 Sn at 2.71 Å [cuboctahedron]", "Sn": "10 Ni (6 at 2.60 and 4 at 2.62 Å) and 2 Zn at 2.71 Å [cuboctahedron]"}, "shortest_distances_of_other_pairs_Å": {"Zn–Zn": 3.51, "Sn–Sn": 3.51}, "lowest_mixture_of_other_formulas": [{"formula": "Ni3Sn2", "space_group": "Pnma", "share_of_atoms": 0.417, "formation_energy_eV_per_atom": -0.215, "structure_is_from": "the Materials Project"}, {"formula": "NiZn", "space_group": "P4/mmm", "share_of_atoms": 0.333, "formation_energy_eV_per_atom": -0.254, "structure_is_from": "the Materials Project"}, {"formula": "Ni", "share_of_atoms": 0.25}], "energy_above_that_mixture_meV_per_atom": 104}, "structure": {"cell": {"a": 8.24, "b": 3.512, "c": 5.416, "beta": 109.03}, "sites": [["Ni", "4i", 0.3293, 0, 0.1537], ["Ni", "4i", 0.3339, 0, 0.6804], ["Zn", "2a", 0, 0, 0], ["Sn", "2c", 0, 0, 0.5]], "relaxed_in": "r²SCAN", "before_relaxation": {"source": "a calculated one from the Alexandria database", "space_group": "C2/m", "cell": {"a": 8.354, "b": 3.543, "c": 5.503, "beta": 109.15}, "sites": [["Ni", "4i", 0.3295, 0, 0.1539], ["Ni", "4i", 0.3335, 0, 0.6799], ["Zn", "2a", 0, 0, 0], ["Sn", "2c", 0, 0, 0.5]]}}, "notes_on_the_results": {"notes": ["No lower state came from starting with parallel or opposed spins."]}, "run_times": {"relaxation_and_ground_state": ["The learned potential PET-OMat, first guess at the structure, which DFT may not use (6 atoms): 10 s on 4 vCPUs (AMD EPYC).", "r²SCAN single point, 10 runs (6 atoms): from 10 s (480 k-points, light settings) to 32 s (480 k-points, spin-polarised, light settings) on 4 vCPUs (Intel Xeon), summing to 3.6 min.", "r²SCAN single point, 2 runs (12 atoms, 240 k-points, spin-polarised, light settings): 12 to 14 s each on 16 vCPUs (Intel Xeon).", "r²SCAN relaxation (6 atoms, 576 k-points, 6 steps): 18 s on 16 vCPUs (Intel Xeon).", "r²SCAN single point with band energies (6 atoms, 648 k-points, bands at 761 k-points): 11 s on 16 vCPUs (Intel Xeon).", "r²SCAN single point with density of states (6 atoms, 288 k-points, 2,304-point k-mesh for the density of states): 11 s on 16 vCPUs (Intel Xeon).", "r²SCAN+SOC single point with density of states (6 atoms, 288 k-points, 2,304-point k-mesh for the density of states): 34 s on 16 vCPUs (Intel Xeon).", "Together these used 42 vCPU-minutes."]}}